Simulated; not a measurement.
{"formula": "Na6InCl8", "space_group": "Fm-3m", "property": "effective masses", "method": {"name": "r²SCAN without spin–orbit coupling or phonons, as the bare bands' conductivity masses, averaged over each edge's carriers at 300 K", "program": "The DFT code and BoltzTraP2 26.3.1", "known_error": "We have no test on magnets or on bands as narrow as its holes', whose masses depend strongly on the functional, and whose real carriers often hop as small polarons."}, "notes": ["The distance to the next band is the least at one k-point, among the states within 0.1 eV of the edge.", "The masses are averaged over magnetic domains.", "Spin–orbit coupling on its heavy atoms can change the masses markedly.", "The moments are held in their order, which a real crystal may have lost at 300 K. Another order, even of nearly the same energy, can halve or double a heavy mass.", "The remaining notes are on the crystal's structure and ground state.", "r²SCAN can choose the wrong magnetic order, or give one to a crystal that really has none."], "caution": "Some of these results are doubtful; see the notes after them.", "structure": {"cell": {"a": 11.277}, "sites": [["Na", "24d", 0, 0.25, 0.25], ["In", "4a", 0, 0, 0], ["Cl", "8c", 0.25, 0.25, 0.25], ["Cl", "24e", 0.2447, 0, 0]], "relaxed_in": "r²SCAN", "starting_structure": "a calculated one from the Alexandria database"}, "values": {"electron_mass_mₑ": 1.8, "electron_density_of_states_mass_mₑ": 1.4, "effective_density_of_conduction_states_at_300_K_per_cm3": 4.3e+19, "distance_to_the_next_conduction_band_of_its_spin_eV": 2.63, "hole_mass_mₑ": 3.1, "hole_density_of_states_mass_mₑ": 3.4, "effective_density_of_valence_states_at_300_K_per_cm3": 1.6e+20, "distance_to_the_next_valence_band_of_its_spin_eV": "over 3"}, "ground_state": {"method": "r²SCAN", "program": "dft", "energy_above_hull_meV_per_atom": 54, "magnetic_order": "antiferromagnetic"}, "notes_on_the_results": {"notes": ["Holes: 3.07 mₑ in all directions. Their density-of-states mass, with all bands and valleys, is 3.44 mₑ. At the edge's own wavevector, the next band of its spin lies 3.60 eV lower. Among the states within 0.1 eV of the edge, that vertical distance falls to about 3.44 eV.", "The gap of these bands, 0.32 eV, is well under HSE06's, 0.87, so their edges may be other states than the real ones, or have other shapes.", "The magnetic cell is twice as large as the crystal's primitive cell. That folds the bands, so the next band can be the same one, brought from another wavevector.", "The remaining notes are on the crystal's structure and ground state.", "In r²SCAN, a gap as narrow as this crystal's is often half the real one, or less."]}, "run_times": {"this_property": ["r²SCAN single point with band energies, 5 runs (30 atoms, 216 k-points, spin-polarised): from 67 s (bands at 16 k-points) to 2.7 min (bands at 96 k-points) on 16 vCPUs, summing to 10 min.", "BoltzTraP2, band interpolation and Boltzmann transport (30 atoms, 4 bands, 174 irreducible k-points): 3 s on 4 vCPUs (AMD EPYC).", "Together these used 2.7 vCPU-hours."]}}